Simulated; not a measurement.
{"formula": "Al2Te5", "space_group": "C2/m", "property": "infrared spectrum", "method": {"name": "r²SCAN+rVV10, from the harmonic vibrations at Γ and the Born charges, with the response to a field in r²SCAN", "program": "dft", "known_error": "In our tests of r²SCAN on 200 measured infrared and Raman lines of 41 crystals, half of the frequencies were within 1.6% and nine in ten within 7%, soft ones worst, but no intensity was compared with a measurement."}, "notes": ["By symmetry, the optical modes are 6Ag + 3Bg, seen in Raman spectra alone; and 3Au + 6Bu, seen in infrared spectra alone.", "The lines are at their harmonic, transverse frequencies. Stability away from Γ wasn't calculated. Only some are described one by one, mostly the strongest. Intensities are areas, averaged over directions and for a mole of the formula as it's written. A relative one has the largest as 100, and is null where symmetry forbids the line. Brackets give the direction of the field that is absorbed. Only the main shares of the kinetic energy are given. A line with no motion named may still stretch bonds.", "The values leave out spin–orbit coupling.", "The remaining notes are on the crystal's structure and ground state.", "Without spin–orbit coupling, a narrow gap in r²SCAN+rVV10 of a compound of Sb, Te, Hg or Tl can be too wide as well as too narrow."], "caution": "Some of these results are doubtful; see the notes after them.", "values": {"infrared_active_lines": 9, "strongest_line_cm-1": 70, "its_intensity_km_per_mol": 655, "total_intensity_km_per_mol": 2220, "highest_polar_longitudinal_frequency_cm-1": 366, "lines": [{"frequency_cm-1": 47, "symmetry": "Au (∥ b)", "relative_intensity": 9, "raman_active": false, "kinetic_energy": "Te 92%"}, {"frequency_cm-1": 70, "symmetry": "Au (∥ b)", "relative_intensity": 100, "raman_active": false, "kinetic_energy": "Te 99%"}, {"frequency_cm-1": 90, "symmetry": "Bu (⊥ b)", "relative_intensity": 3, "raman_active": false, "kinetic_energy": "Te 98%"}, {"frequency_cm-1": 123, "symmetry": "Bu (⊥ b)", "relative_intensity": 4, "raman_active": false, "kinetic_energy": "Te 97%"}, {"frequency_cm-1": 145, "symmetry": "Bu (⊥ b)", "relative_intensity": 20, "raman_active": false, "kinetic_energy": "Te 99%"}, {"frequency_cm-1": 241, "symmetry": "Au (∥ b)", "relative_intensity": 89, "raman_active": false, "kinetic_energy": "Al 83%, Te 17%", "motion": "stretches Al–Te"}, {"frequency_cm-1": 314, "symmetry": "Bu (⊥ b)", "relative_intensity": 17, "raman_active": false, "kinetic_energy": "Al 84%, Te 16%", "motion": "stretches Al–Te"}, {"frequency_cm-1": 340, "symmetry": "Bu (⊥ b)", "relative_intensity": 96, "raman_active": false, "kinetic_energy": "Al 87%", "motion": "stretches Al–Te"}, {"frequency_cm-1": 380, "symmetry": "Ag", "relative_intensity": null, "raman_active": true, "kinetic_energy": "Al 91%", "motion": "stretches Al–Te"}], "all_absorbing_lines_cm-1": [47, 47, 70, 90, 123, 145, 241, 314, 340], "their_relative_intensities": [9, 0, 100, 3, 4, 20, 89, 17, 96]}, "structure": {"cell": {"a": 13.706, "b": 4.168, "c": 9.944, "beta": 126.8}, "sites": [["Al", "4i", 0.3726, 0, 0.5972], ["Te", "2a", 0, 0, 0], ["Te", "4i", 0.182, 0, 0.607], ["Te", "4i", 0.4116, 0, 0.1242]], "relaxed_in": "r²SCAN+rVV10", "starting_structure": "a calculated one from the Materials Project"}, "ground_state": {"method": "r²SCAN+rVV10", "program": "dft", "energy_above_hull_meV_per_atom": 0, "magnetic_order": "none"}, "notes_on_the_results": {"notes": ["The second strongest line, at 340 cm⁻¹, is 96% as strong as the strongest, so a small error could make them change places.", "The Born charges, as means over directions and each element's atoms, are 2.20 for Al and −0.88 for Te."]}, "run_times": {"this_property": ["r²SCAN+rVV10 finite-difference Γ-point phonons with their ground state (7 atoms, 81 k-points): 3.4 min on 16 vCPUs (Intel Xeon).", "r²SCAN DFPT permittivity and Born charges with their ground state (7 atoms, 81 k-points, 160-point k-mesh for the field's response in a reduced basis): 93 s on 16 vCPUs (AMD EPYC).", "Together these used 79 vCPU-minutes."]}}